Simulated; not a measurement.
{"formula": "TiNi5Zn2", "space_group": "I4/mmm", "property": "optical response and colour of a metal", "method": {"name": "r²SCAN", "program": "dft", "known_error": "In our tests on 21 metals, its reflectance near 633 nm missed the measured one by 4 percentage points in the median, but by 19 to 28 in copper, TiN and AuAl₂, and in an earlier test by 38 in VN."}, "notes": ["The spectrum is that of independent particles, without local fields or spin–orbit coupling. The free electrons' damping isn't calculated, but taken as 0.1 eV. The transitions between bands are smeared by 0.1 eV, and their lifetimes, which would smooth peaks and dips, are left out.", "A reflectance is a flat surface's at normal incidence, and the colour is that of its mirror reflection in daylight. They and ε are means over polarisations. The film is free-standing and has that mean ε, and the sunlight is AM1.5G. The sphere is far smaller than the wavelength, and a value for a range is a mean over photon energy.", "The lowest plasmon is taken as the first energy at which ε₁ rises through zero with an ε₂ under 2, or under 5 if that zero is sharp. The strongest peak of energy loss can lie far higher. Over 8 eV ε₁ often grazes zero, so the plasmon can be many eV wide, and another zero could have counted. Its energy hasn't been tested against measurement."], "values": {"unscreened_plasma_energy_of_free_electrons_eV": 3.2, "least_unscreened_plasma_energy_over_polarisations_eV": 3.06, "polarisation_of_plasmon_and_onset": "along c", "lowest_plasmon_eV": 12.0, "interband_onset_eV": null, "reflectance_percent": {"450 nm": 63, "550 nm": 63, "633 nm": 66, "650 nm": 66}, "permittivity_at_633_nm": {"ε1": -5.0, "ε2": 36}, "interband_ε2": {"0.5 eV": 60, "0.75 eV": 40, "1 eV": 35, "1.25 eV": 40, "1.5 eV": 37, "2 eV": 34, "3 eV": 15, "5 eV": 6.6}, "plasmonic_quality_−ε1/ε2_at_633_nm": 0.14, "colour_CIELAB": {"L*": 84, "a*": 2, "b*": 1, "C*": 2}, "sunlight_absorbed_by_an_opaque_piece_percent": 38, "daylight_through_a_10_nm_film_percent": 14, "width_of_hyperbolic_range_eV": 0.0, "absorption_of_a_small_sphere_in_water_um2_per_um3": {"400 to 700 nm": 11, "700 to 1350 nm": 3.1}, "mean_interband_ε2_from_800_to_2500_nm": 41}, "structure": {"cell": {"a": 3.656, "c": 13.772}, "sites": [["Ti", "2a", 0, 0, 0], ["Ni", "2b", 0, 0, 0.5], ["Ni", "8g", 0, 0.5, 0.1255], ["Zn", "4e", 0, 0, 0.2519]], "relaxed_in": "r²SCAN", "starting_structure": "a calculated one from the Alexandria database"}, "ground_state": {"method": "r²SCAN", "program": "dft", "energy_above_hull_meV_per_atom": 32, "magnetic_order": "none"}, "notes_on_the_results": {"notes": ["The free electrons' plasma energy is 3.20 eV (3.1 across c and 3.5 along c). The plasmon is given for light polarised along c, where the crystal conducts best. That polarisation's ε₁ first rises through zero at 0.93 eV, but with an ε₂ of 41 that is too damped to count as a plasmon. The lowest zero that is sharp, or has little loss, is the plasmon at 12.00 eV.", "Up to 8 eV, the mean ε₂ of the transitions between bands has a local peak of 44 at 1.8 eV. For light polarised along c, the ε₂ of the transitions between bands is already over 1 at 0.3 eV, the lowest energy that is looked at, so no onset is given. A clear window, in which it stays under 1 just above the plasmon, is looked for only where the plasmon lies under 5 eV.", "At 633 nm, by axis, ε is 4.9 + 38i across c and −25 + 34i along c. Depending on the polarisation, it reflects 62% across c and 76% along c, a contrast of 14 points.", "The absorption of a small sphere of it in water has no strong, clear peak between 0.5 and 5 eV, but rises to 81 μm² per μm³ by 5 eV. The sphere's plasmon needs ε₁ near −3.5 and a small ε₂.", "From 0.47 eV to 0.93 eV, ε₁ is negative for one polarisation and positive for another, and that is the widest of several such stretches. But to count as hyperbolic it has to be larger in size than ε₂ in both, and no such range is 0.05 eV wide. Within that stretch it comes nearest at 0.76 eV, where ε is 9.0 + 30i across c and −11 + 62i along c."]}, "run_times": {"this_property": ["r²SCAN single point with independent-particle optics (8 atoms, 800 k-points, 400-point k-mesh for the optics, 125 bands, k·p interpolation between the k-points): 1.9 min on 4 vCPUs (AMD EPYC)."]}}